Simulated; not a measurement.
{"material": "amorphous Ge₂₀Si₁₃Te₆₇", "family": "selector and phase-change alloys", "design": {"base": "Te", "second": "Si", "second_percent": 13, "third": "Ge", "third_percent": 20, "fourth": null, "fourth_percent": 0}, "nominal_atomic_percent": {"Ge": 20.0, "Si": 13.0, "Te": 67.0}, "method": "One cell of this glass, which learned potentials quenched from the melt and DFT then relaxed. One cell's values scatter about the glass's. The melts were cooled under a load, which was chosen to bring six trial glasses near their measured densities. So fast a quench leaves more disorder than a real glass has, and the composition may really crystallise or unmix. VASP then calculated the cells in r²SCAN+rVV10 at one k-point, without spin. A cell counts as relaxed if no force is over 0.15 eV/Å. A learned potential proposes how the ions follow a strain or a field, and directions in which it slides are pinned. That can leave one cell's modulus a fifth too high. The moduli are Voigt's averages, an upper bound. Neighbours are counted within 0.4 Å of the sum of their covalent radii but not across four-membered rings, and their means are over the atoms. The mean bond length averages each kind of bond's median. The formation energy is from the elements' crystals and molecules, whose runs had their own cutoff and k-meshes, with no correction. The electrons' responses are plain r²SCAN's. The spectrum is of independent electrons on a finer mesh, with the empty bands raised by HSE06's shift. Tauc's line is fitted where α is 100,000 to 400,000 per cm. The index is at 1550 nm, from that spectrum alone. The index leaves out the defects' absorption, below the Tauc gap or under 0.25 eV in r²SCAN. A nearly gapless cell's index can be a fifth from the others'.", "check_against_measurements": {"summary": "Against measurements on chalcogenide films and glasses, this method's mean error, and its root-mean-square error in a change, were: density 3% low and 4% (32 cases, and 1 with no value); Young's modulus 14% low and 20% (32 cases); index 7% high and 11% (18 cases); dielectric constant κ 4% high and 24% (8 cases, and 2 with no value); Tauc gap 22% low and 29% (27 cases). Over amorphous materials of all sorts, they were 1% high and 2% for 50 bond lengths, and 1% high and 13% for 53 coordination numbers. Between like materials the Tauc gap did no better than predicting no change. There were too few cases to judge dielectric constant κ. No formation energy or thermal conductivity was compared.", "properties": {"density": {"bar": "met", "least_change_taken_as_resolved": "10%"}, "Young's modulus": {"bar": "missed, with an error in a change of 20%, against a bar of 13% and 44% for predicting no change", "least_change_taken_as_resolved": "22%"}, "refractive index": {"bar": "missed, with an error in a change of 11%, against a bar of 3.5% and 22% for predicting no change", "least_change_taken_as_resolved": "13%"}, "mean bond length": {"bar": "missed, with an error in a change of 2.7% among films, against a bar of 2% and 22% for predicting no change", "least_change_taken_as_resolved": "4%"}, "mean coordination number": {"bar": "missed, with an error in a change of 13% (15% among films), against a bar of 10% and 69% for predicting no change", "least_change_taken_as_resolved": "17%"}}, "failed": {"Tauc gap, between like materials": "an error in a change of 29%, against a bar of 9% and 24% for predicting no change"}}, "atoms_in_the_cell": {"Ge": 20, "Si": 13, "Te": 67}, "density_g_per_cm3": 4.956, "youngs_modulus_gpa": 17.384, "mean_coordination": 2.62, "mean_bond_length_angstrom": 2.613, "formation_energy_ev_per_atom": 0.048, "static_dielectric_constant": 18.727, "refractive_index": 3.7, "tauc_gap_ev": 0.725, "bulk_modulus_gpa": 15.029, "shear_modulus_gpa": 6.649, "electronic_dielectric_constant": 11.209, "hse06_gap_between_levels_at_gamma_ev": 0.952, "failures": [], "structure_from_the_learned_potential": {"cubic_cell_side_angstrom": 15.079, "positions_angstrom": {"Ge": [[8.981, 4.473, 3.488], [2.407, 11.553, 7.707], [0.968, 7.081, 14.203], [15.041, 14.429, 5.842], [3.398, 5.284, 11.612], [12.366, 8.124, 0.322], [12.732, 0.648, 8.944], [3.586, 4.516, 9.249], [8.206, 1.004, 0.539], [5.471, 6.45, 6.556], [12.699, 9.41, 6.457], [4.054, 14.299, 14.623], [14.815, 10.076, 5.141], [14.282, 2.538, 12.428], [0.148, 9.027, 8.54], [2.425, 3.049, 14.789], [10.883, 3.955, 10.058], [12.386, 14.487, 0.169], [4.469, 10.444, 6.67], [2.598, 10.57, 11.806]], "Si": [[9.885, 7.895, 11.046], [8.382, 1.06, 5.03], [10.567, 3.022, 13.702], [10.41, 1.177, 12.239], [2.252, 4.465, 5.572], [12.622, 8.964, 2.529], [0.941, 1.098, 4.498], [3.713, 13.297, 10.332], [10.141, 10.655, 9.245], [6.706, 13.524, 5.594], [11.666, 2.834, 0.67], [3.469, 1.553, 11.788], [5.144, 12.329, 2.154]], "Te": [[12.696, 0.178, 11.592], [0.4, 4.95, 3.944], [9.757, 8.323, 0.218], [11.304, 4.805, 2.225], [13.947, 11.255, 8.405], [1.518, 0.782, 13.178], [14.875, 12.95, 14.495], [4.676, 8.268, 8.206], [13.996, 13.393, 2.063], [13.756, 5.925, 0.163], [9.411, 4.6, 6.052], [9.771, 13.022, 9.968], [9.018, 6.793, 13.157], [8.784, 13.791, 4.174], [1.5, 8.549, 6.267], [11.29, 11.127, 13.011], [4.645, 3.431, 13.062], [0.113, 15.061, 8.36], [6.418, 10.326, 2.906], [1.435, 0.113, 2.182], [9.564, 6.096, 9.292], [14.072, 2.259, 0.11], [1.42, 12.825, 11.345], [10.487, 12.465, 0.472], [1.287, 8.482, 10.826], [2.536, 2.199, 9.587], [4.8, 11.035, 10.466], [12.024, 4.603, 12.338], [7.686, 7.497, 5.6], [6.872, 11.474, 7.043], [4.626, 13.814, 4.172], [14.011, 2.612, 4.425], [13.592, 10.064, 14.058], [8.132, 9.487, 10.212], [12.675, 14.378, 4.908], [6.765, 0.595, 6.915], [11.971, 9.397, 10.549], [5.261, 14.856, 11.622], [9.046, 14.515, 13.335], [2.679, 5.878, 0.966], [2.769, 12.143, 1.125], [11.746, 7.655, 4.427], [7.599, 6.661, 3.004], [11.18, 13.977, 7.701], [10.831, 10.743, 2.69], [5.157, 6.596, 14.973], [15.062, 9.496, 2.605], [10.669, 0.905, 1.898], [6.479, 13.273, 0.317], [4.172, 9.473, 4.227], [4.592, 7.476, 12.424], [3.282, 10.049, 14.327], [13.343, 7.288, 7.897], [1.322, 12.231, 5.247], [10.253, 10.398, 6.726], [12.853, 3.238, 8.508], [2.998, 2.041, 5.561], [1.571, 5.359, 7.848], [4.016, 1.437, 1.317], [7.288, 2.512, 3.238], [10.537, 2.09, 5.814], [3.539, 14.004, 7.942], [4.103, 5.731, 4.464], [0.904, 5.102, 12.295], [9.163, 2.011, 10.231], [5.929, 4.423, 8.152], [8.245, 3.503, 14.401]]}}, "structure_relaxed_by_dft": {"cubic_cell_side_angstrom": 15.145, "positions_angstrom": {"Ge": [[9.002, 4.55, 3.455], [2.459, 11.613, 7.849], [1.083, 7.098, 14.296], [0.034, 14.59, 5.915], [3.387, 5.329, 11.639], [12.455, 8.329, 0.402], [12.829, 0.566, 9.057], [3.618, 4.567, 9.25], [8.229, 0.898, 0.571], [5.503, 6.554, 6.556], [12.748, 9.175, 6.246], [3.967, 14.292, 14.544], [14.904, 10.191, 5.317], [14.283, 2.566, 12.393], [0.234, 9.168, 8.668], [2.424, 3.117, 14.786], [10.907, 3.864, 10.083], [12.292, 14.482, 0.29], [4.502, 10.508, 6.77], [2.656, 10.57, 11.944]], "Si": [[9.95, 7.856, 11.083], [8.325, 1.132, 5.035], [10.566, 2.953, 13.791], [10.479, 1.087, 12.358], [2.313, 4.524, 5.528], [12.693, 9.223, 2.594], [0.997, 1.153, 4.485], [3.772, 13.349, 10.523], [10.2, 10.584, 9.14], [6.651, 13.602, 5.57], [11.74, 2.855, 0.645], [3.434, 1.568, 11.822], [5.136, 12.415, 2.097]], "Te": [[12.765, 0.102, 11.7], [0.468, 4.961, 3.881], [9.888, 8.605, 0.093], [11.299, 4.882, 2.11], [14.082, 11.361, 8.765], [1.456, 0.78, 13.157], [14.79, 12.421, 14.799], [4.708, 8.312, 8.273], [13.854, 13.393, 2.269], [13.786, 6.108, 0.049], [9.39, 4.704, 6.045], [9.803, 12.936, 9.93], [9.138, 6.848, 13.265], [8.734, 13.92, 4.169], [1.521, 8.617, 6.397], [11.361, 11.341, 12.575], [4.638, 3.453, 13.051], [0.154, 15.072, 8.47], [6.365, 10.404, 2.927], [1.418, 0.12, 2.157], [9.53, 5.993, 9.397], [14.139, 2.38, 0.021], [1.541, 12.904, 11.691], [10.447, 12.457, 0.428], [1.427, 8.419, 10.9], [2.523, 2.263, 9.624], [4.902, 11.11, 10.671], [11.997, 4.525, 12.378], [7.706, 7.611, 5.563], [6.903, 11.563, 7.009], [4.598, 13.918, 4.115], [14.107, 2.659, 4.459], [13.594, 10.128, 13.786], [8.194, 9.354, 10.047], [12.798, 14.623, 4.935], [6.682, 0.607, 6.896], [12.113, 9.409, 10.504], [5.3, 14.985, 11.759], [9.095, 14.47, 13.443], [2.774, 5.793, 0.993], [2.737, 12.134, 1.138], [12.039, 7.52, 4.321], [7.705, 6.79, 2.96], [11.301, 13.986, 7.757], [10.93, 11.0, 2.842], [5.284, 6.583, 15.09], [0.013, 9.657, 2.765], [10.724, 0.944, 1.914], [6.393, 13.279, 0.154], [4.097, 9.664, 4.297], [4.594, 7.48, 12.571], [3.21, 9.972, 14.507], [13.376, 7.442, 8.085], [1.369, 12.341, 5.395], [10.45, 10.351, 6.634], [12.93, 3.146, 8.587], [3.114, 2.123, 5.42], [1.553, 5.305, 7.825], [3.94, 1.378, 1.241], [7.274, 2.591, 3.214], [10.458, 2.154, 5.885], [3.586, 14.069, 8.13], [4.08, 5.947, 4.469], [0.89, 5.115, 12.406], [9.218, 1.892, 10.335], [5.908, 4.42, 8.032], [8.246, 3.401, 14.533]]}}, "run_times": ["melt and quench on a learned NEP in LAMMPS, and an anneal on PET-MAD-S 1.6, 6 runs (100 atoms): 839 to 873 s each on 4 vCPUs (AMD EPYC).", "r²SCAN+rVV10 relaxation in VASP, 6 runs (100 atoms): 445 to 3,018 s each on 16 vCPUs (AMD EPYC, Intel Xeon).", "r²SCAN response to a field in VASP, 4 runs (100 atoms): 1,345 to 2,995 s each on 16 vCPUs (AMD EPYC, Intel Xeon).", "r²SCAN+rVV10 force constants in VASP, 4 runs (100 atoms): 642 to 947 s each on 16 vCPUs (AMD EPYC, Intel Xeon).", "r²SCAN+rVV10 elastic constants in VASP, 6 runs (100 atoms): 1,178 to 1,995 s each on 16 vCPUs (AMD EPYC, Intel Xeon).", "HSE06 levels in VASP, 4 runs (100 atoms): 143 to 317 s each on 16 vCPUs (AMD EPYC, Intel Xeon).", "r²SCAN optical spectrum in VASP, 4 runs (100 atoms): 488 to 736 s each on 16 vCPUs (AMD EPYC, Intel Xeon)."]}